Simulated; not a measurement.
{"formula": "SrCaAl2Si2N6", "space_group": "P1", "property": "Seebeck coefficient against doping and temperature", "of": {"carriers": "electrons"}, "method": {"name": "Boltzmann equation at a constant relaxation time, on r²SCAN's bands with spin–orbit coupling", "program": "The DFT code and BoltzTraP2 26.3.1", "known_error": "In our only tests with gaps over 1 eV in r²SCAN, on three oxides and TiCoSb, whose gaps reach 2.2 eV, it fell short of all 14 measured coefficients, typically by a third."}, "notes": ["BoltzTraP2 interpolated the bands from 484 k-points that symmetry leaves distinct, and misses further points near the edges by about 1 meV.", "Each mass is that of one parabolic band with as many electrons and the same conductivity or Seebeck coefficient.", "The values without an axis are for grains of all orientations side by side. In so low a symmetry the axes are the conductivity's principal ones, which are found anew at each doping and temperature.", "While one sign of carrier conducts, the coefficient depends on how the relaxation time changes with energy, and not on its length. The second set of values has scattering in proportion to the density of states, which in doped crystals missed measurements by more, nearly always falling short, and sometimes had the wrong sign.", "Doping only moves the Fermi level in the static crystal's bands, which is crude at 10²¹ per cm³. Phonon drag and polarons are left out, and whether the crystal can be so doped or so heated isn't calculated.", "The remaining notes are on the crystal's structure and ground state.", "The gap in r²SCAN is typically 20 to 30% too narrow, by our tests."], "caution": "Some of these results are doubtful; see the notes after them.", "values": {"net_doping_per_cm3": [1e+18, 1e+19, 1e+20, 1e+21], "seebeck_coefficient_microvolt_per_K": {"300 K": [-606, -408, -214, -61], "600 K": [-687, -488, -292, -118], "900 K": [-738, -540, -343, -160]}, "seebeck_coefficient_with_scattering_by_density_of_states_microvolt_per_K": {"300 K": [-572, -375, -187, -33], "600 K": [-648, -449, -253, -69], "900 K": [-687, -489, -291, -102]}, "seebeck_coefficient_by_axis_microvolt_per_K": {"best conducting": {"300 K": [-597, -399, -205, -55], "600 K": [-672, -474, -278, -103], "900 K": [-718, -519, -323, -159]}, "second": {"300 K": [-622, -423, -228, -68], "600 K": [-705, -506, -309, -129], "900 K": [-758, -560, -362, -152]}, "third": {"300 K": [-608, -410, -218, -64], "600 K": [-698, -500, -304, -138], "900 K": [-758, -560, -363, -182]}}, "conductivity_over_relaxation_time_1e18_per_ohm_m_s": {"300 K": [0.016, 0.16, 1.6, 18], "600 K": [0.017, 0.17, 1.7, 17], "900 K": [0.017, 0.17, 1.7, 17]}, "conductivity_over_relaxation_time_by_axis_1e18_per_ohm_m_s": {"best conducting": {"300 K": [0.028, 0.28, 2.8, 27], "600 K": [0.027, 0.27, 2.7, 25], "900 K": [0.025, 0.25, 2.5, 23]}, "second": {"300 K": [0.014, 0.15, 1.5, 20], "600 K": [0.018, 0.18, 1.8, 21], "900 K": [0.019, 0.19, 1.9, 20]}, "third": {"300 K": [0.0054, 0.054, 0.55, 6.4], "600 K": [0.006, 0.06, 0.61, 6.8], "900 K": [0.0065, 0.065, 0.66, 7.0]}}, "fermi_level_above_the_conduction_band_bottom_eV": {"300 K": [-0.12, -0.06, 0.01, 0.17], "600 K": [-0.29, -0.17, -0.04, 0.15], "900 K": [-0.47, -0.29, -0.11, 0.12]}, "conductivity_mass_in_electron_masses": {"300 K": [1.8, 1.8, 1.7, 1.6], "600 K": [1.7, 1.7, 1.7, 1.6], "900 K": [1.7, 1.7, 1.7, 1.7]}, "seebeck_mass_in_electron_masses": {"300 K": [2.4, 2.4, 2.3, 2.1], "600 K": [2.2, 2.2, 2.2, 2.2], "900 K": [2.2, 2.2, 2.2, 2.2]}, "highest_power_factor_over_relaxation_time_1e10_W_per_m_K2_s": {"300 K": 8.5, "600 K": 24, "900 K": 43}, "doping_at_that_power_factor_per_cm3": {"300 K": 3e+20, "600 K": 1e+21, "900 K": 1e+21}, "seebeck_coefficient_at_that_power_factor_microvolt_per_K": {"300 K": -139, "600 K": -118, "900 K": -160}, "gap_of_these_bands_eV": 3.77}, "structure": {"cell": {"a": 5.109, "b": 5.681, "c": 5.717, "alpha": 119.87, "beta": 90.1, "gamma": 90.16}, "sites": [["Sr", "1a", 0, 0, 0], ["Ca", "1a", 0.4976, 0.6258, 0.6131], ["Al", "1a", 0.0228, 0.3047, 0.6474], ["Al", "1a", 0.525, 0.3474, 0.9887], ["Si", "1a", 0.0177, 0.6563, 0.2974], ["Si", "1a", 0.5205, 0.994, 0.3427], ["N", "1a", 0.3559, 0.683, 0.2365], ["N", "1a", 0.3806, 0.23, 0.6487], ["N", "1a", 0.4995, 0.084, 0.0949], ["N", "1a", 0.8534, 0.9676, 0.419], ["N", "1a", 0.8781, 0.4379, 0.9872], ["N", "1a", 0.991, 0.5526, 0.5306]], "relaxed_in": "r²SCAN", "starting_structure": "a calculated one from the Materials Project"}, "ground_state": {"method": "r²SCAN", "program": "dft", "energy_above_hull_meV_per_atom": 12, "magnetic_order": "none"}, "notes_on_the_results": {"notes": ["The bands have a gap of 3.77 eV, against a gap of 3.77 eV without spin–orbit coupling.", "Within 0.3 eV of their bottom, the conduction bands have minima at Γ (one valley) and at a point near k = (0.04, 0.28, 0.28) (2 valleys, 0.22 eV higher). Here k is in the reciprocal axes of the conventional cell. Valleys with a barrier of under 15 meV between them count as one.", "The highest power factor is sought among the dopings of 10¹⁷ to 10²¹ per cm³ that give the coefficient the carriers' own sign, and leave the Fermi level within 0.5 eV of the gap. At 600 and 900 K it is still rising at one of those limits."]}, "run_times": {"this_property": ["r²SCAN+SOC single point with band energies, 3 runs (12 atoms, 64 k-points): from 17 s (bands at 55 k-points) to 52 s (bands at 287 k-points) on 16 vCPUs (AMD EPYC), summing to 1.8 min.", "BoltzTraP2, band interpolation and Boltzmann transport (12 atoms, 18 bands, 484 irreducible k-points): 24 s on 4 vCPUs (AMD EPYC).", "BoltzTraP2, band interpolation and search for valleys (12 atoms, 18 bands, 484 irreducible k-points): 12 s on 4 vCPUs (AMD EPYC).", "Together these used 30 vCPU-minutes."]}}